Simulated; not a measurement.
{"formula": "Y2FeRhGa4", "space_group": "Amm2", "property": "plasma frequency and Fermi velocity", "method": {"name": "r²SCAN", "program": "The DFT code and BoltzTraP2 26.3.1", "known_error": "In our tests on 28 metals, its plasma frequencies missed the measured ones by 13% in the median and were mostly too high, most of all in the magnets Fe and FeSn, at 1.7 and 2.6 times the measured."}, "notes": ["BoltzTraP2 interpolated the bands from 1552 irreducible k-points. The sums over the Fermi surface are at 300 K, without spin–orbit coupling, averaged over magnetic domains. The plasma frequency is Drude's, unscreened. All electrons are taken to have one mean free path λ, which isn't calculated. Correlations that make electrons heavier are left out.", "These are the figures of the magnetic order that is given, and can change much with that order.", "The remaining notes are on the crystal's structure and ground state.", "r²SCAN puts the magnetic metals Cr, Fe and Co too low in energy beside many of their compounds, so one that has been made can seem unstable, most of all where that element is among its competing phases.", "r²SCAN can give a metal moments that are too large, or that the real one lacks, and can choose the wrong order."], "caution": "The crystal's structure or ground state is in some doubt; see the notes after the results.", "values": {"plasma_frequency_eV": 2.22, "rms_fermi_velocity_1e5_m_per_s": 2.81, "resistivity_times_mean_free_path_1e-16_ohm_m2": 31.2, "lowest_plasma_frequency_eV": 1.85, "highest_plasma_frequency_eV": 2.66, "resistivity_times_mean_free_path_along_best_axis_1e-16_ohm_m2": 22.0, "resistivity_times_mean_free_path_along_worst_axis_1e-16_ohm_m2": 42.9}, "structure": {"cell": {"a": 6.491, "b": 4.318, "c": 10.246}, "sites": [["Y", "2a", 0, 0, 0], ["Y", "2b", 0.5, 0, 0.1616], ["Fe", "2a", 0, 0, 0.2889], ["Rh", "2b", 0.5, 0, 0.8767], ["Ga", "4c", 0.1926, 0, 0.7124], ["Ga", "4c", 0.3038, 0, 0.4474]], "relaxed_in": "r²SCAN", "starting_structure": "a calculated one from the Open Quantum Materials Database"}, "ground_state": {"method": "r²SCAN", "program": "dft", "energy_above_hull_meV_per_atom": 91, "magnetic_order": "antiferromagnetic"}, "notes_on_the_results": {"notes": ["The plasma frequency is 2.66 eV along c, 2.06 along b and 1.85 along a, with a root mean square of 2.22. On their own k-mesh, these sums have 0.43 states per eV and atom at the Fermi level.", "The resistivity times λ is 22.0 × 10⁻¹⁶ Ω m² along c, 36.5 along b and 42.9 along a, with a harmonic mean of 31.2.", "The remaining notes are on the crystal's structure and ground state.", "Against the structure on which the magnetic orders were first compared, the lowest one's relaxation strains the crystal by up to 1.8%."]}, "run_times": {"this_property": ["r²SCAN single point with band energies, 9 runs (16 atoms, 320 k-points, spin-polarised): from 62 s (bands at 84 k-points) to 3.4 min (bands at 517 k-points) on 16 vCPUs (AMD EPYC), summing to 22 min.", "BoltzTraP2, band interpolation and Boltzmann transport, 4 runs (16 atoms, 16 bands): from 4 s (84 irreducible k-points) to 14 s (1,552 irreducible k-points) on 4 vCPUs (AMD EPYC), summing to 27 s.", "Together these used 6.0 vCPU-hours."]}}